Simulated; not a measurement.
{"material": "amorphous SiO₂/largely crystalline HfO₂ with an oxide layer of Bi", "family": "dipole layers between amorphous silica and largely crystalline hafnia", "design": {"dopant": "Bi", "codopant": null, "share": 50}, "added_cations_1e14_per_cm2": {"Bi": 7.26}, "method": "Learned potentials made this structure. NEP89 quenched the two films, and PET-MAD relaxed them, and then, with every mass set to 25 u, melted the middle of the stack at 5000 K, held it at 3200 K for 4.5 ps, cooled it to 1400 K in 9 ps and then to 100 K, and relaxed it. r²SCAN in our DFT code at 500 eV (PAW, Γ point, dipole correction) then relaxed it for up to 12 steps, towards 0.12 eV/Å. Atoms tagged 0 stayed where the potentials put them, and those tagged 2 moved as one body. The undoped stacks' and crystalline oxides' values were calculated beforehand in our DFT code, with the same PAW files. A threshold shift is the vacuum step of a blank, which is the same stack with a layer of HfO₂, less this stack's.", "check_against_measurements": {"summary": "This method missed its check against measured shifts twice. At first, against the stack with no layer, only three of La, Al, Y, Mg and Sc had the right sign, where four were asked. The blank was brought in after that, and Ti, Ta, Sr and three lanthanides were tried, the last with Y standing in for them in the melt. Differences between layers were then 0.32 V off (root mean square), where 0.25 was allowed and predicting no change gives 0.44. Against the blank, ten of the 11 shifts were too negative, and two of the three measured as positive weren't reproduced. The most negative shift was about twice the largest reported for it, and for the four new elements with negative measured shifts, differences were no better than predicting none. So the check supports a large change's direction, and not its size. Most measured doses are unknown, and two values are inferred from abstracts. The other elements, and the gap, thickness and energy, are unchecked.", "properties": {"threshold shift": {"bar": "missed, with differences between layers 0.32 V off, where 0.25 was allowed and predicting no change gives 0.44, and two of three measured positive shifts not reproduced", "least_change_taken_as_resolved": "0.75 V"}}}, "limits": "There is no silicon channel, gate metal or fixed charge, and the layer was put at the interface by hand. The potentials have no explicit long-range electrostatics. PET-MAD's energies favour large dipoles more than r²SCAN's do, so it probably exaggerates differences between layers. The slab's free faces can set its gap. The melt's height is fixed by an assumed volume for each oxide, which the added thickness mostly repeats.", "zero_of_the_shifts": "The blank only adds HfO₂ to HfO₂, which should shift nothing, yet its vacuum step lies 0.26 ± 0.05 V from that of the stack with no layer, for an unknown cause. So the zero of these shifts is unsure by about that much, and those from the blank were mostly more negative than the measured ones.", "cells": 128, "threshold_shift_V": {"mean": -0.673, "standard_error": 0.064}, "added_thickness_angstrom": {"mean": 3.149, "standard_error": 0.026}, "slab_gap_r2SCAN_plus_HSE06_opening_eV": {"mean": 4.107, "standard_error": 0.047}, "energy_per_cation_from_crystalline_oxide_eV": {"mean": -0.387, "standard_error": 0.037}, "single_cells_shifts_V": [0.04, 0.07, -1.46, -1.54, -0.87, 0.27, -0.48, -1.03, 0.19, 0.3, -1.9, -0.73, -0.88, -0.51, -0.56, -0.15, -1.75, -1.54, 0.6, 0.47, -1.23, -0.5, -0.52, -1.0, -1.56, -0.12, -0.75, -1.11, 0.05, -0.59, -0.63, -1.37, -2.09, 0.15, -0.55, 1.08, -0.89, -0.66, -0.57, -1.52, -0.8, -0.71, -0.89, -1.24, 0.34, 0.23, -0.44, 1.16, -0.59, -0.75, -0.99, -0.77, -1.6, -0.94, -0.45, -0.82, -1.35, -1.09, 0.69, -2.61, -0.19, -1.0, -0.9, -2.17, 0.07, -1.0, -0.01, -0.52, -0.52, -0.68, -1.63, 0.47, -0.1, 0.41, -0.95, -1.98, -1.01, -1.42, -1.64, -1.09, -0.06, -0.21, -0.5, -1.28, 0.29, -1.51, -0.15, -0.94, -2.26, -1.29, -0.71, -0.97, 0.44, -0.69, 0.48, -0.5, -1.98, -1.05, -1.33, -1.19, -1.0, -1.3, 0.52, -0.09, -0.22, -0.6, -0.71, -0.39, 0.12, -0.54, -0.85, -0.64, -0.77, -1.42, -0.43, 0.03, -0.94, -0.42, -1.5, -0.91, -0.48, -0.16, 1.38, -0.43, -0.97, -0.94, -1.1, -0.62], "report": "Means over 128 cells, each ± its standard error. Learned potentials melted, quenched and relaxed them, and r²SCAN relaxed their middles further.\nThreshold shift from the blank: −0.67 ± 0.06 V. Single cells scatter by 0.72 V, with quartiles of −1.09, −0.71 and −0.18 V.\nThat is a dipole of −0.25 ± 0.02 D for each added cation, counted positive where the hafnia's side is positive.\nFrom the stack with no layer, the shift would be −0.41 ± 0.07 V. The check against measurements didn't settle which zero is better.\nFormal ionic charges on the same atoms, with no electronic screening, would give −6.80 ± 0.47 V from the blank.\nIn 4 of the cells, HSE06 at fixed atoms moves the shift by −0.05 ± 0.02 V. That isn't included.\nNo measured shift was compared for Bi.\nBi: effective coordination number 3.7, with Bi–O bonds of 2.19 Å. Of its oxygens, 37% also bind Si and 59% Hf. Its depths have a standard deviation of 2.0 Å.\nAgainst the stack with no layer, Si–O–Si bridges change by −1.4 ± 0.2 a cell, and oxygens on just one Si by +2.9 ± 0.4. Against the blank, whose HfO₂ itself opens about two bridges, they change by +0.7 ± 0.2 and −1.2 ± 0.4.\nThickness added to the stack with no layer: +3.15 ± 0.03 Å. The melt was held 3.10 Å taller, by an assumed 42.7 Å³ for each added cation with its oxygen, so this thickness mostly repeats an input.\nGap of the whole slab: 4.11 ± 0.05 eV, against 5.09 in the blank. It is r²SCAN's mean of 3.30 eV, plus the 0.80 eV that HSE06 adds in 4 of the cells.\nIn r²SCAN the highest filled state lies 86% on O, 10% on Bi, with 24% in the two unmelted outer layers. In r²SCAN the lowest empty state lies 49% on Bi, 44% on O, 6% on Hf, with 3% in the two unmelted outer layers. A state's shares are as our DFT code divides it among the atoms, and another division would give other shares.\nEnergy to take in a cation from Bi₂O₃ (space group 14, relaxed in r²SCAN in VASP): −0.39 ± 0.04 eV. It includes what the fast quench leaves in the glass.\nr²SCAN's root mean square force on the melted atoms was 0.19 eV/Å before it relaxed them. The largest force left in a cell has a median of 0.11 eV/Å, and is at most 1.49.", "run_times": ["melt and quench of 2 cells with the learned potential PET-MAD, 64 runs (164 atoms): 2,056 to 6,137 s each on 4 vCPUs (AMD EPYC, Intel Xeon).", "r²SCAN relaxation in our DFT code, 128 runs (164 atoms): 102 to 1,683 s each on 16 vCPUs (AMD EPYC, Intel Xeon).", "HSE06 single point in our DFT code, 4 runs (164 atoms): 392 to 1,036 s each on 16 vCPUs (AMD EPYC, Intel Xeon)."]}